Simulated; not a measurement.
{"formula": "C14H4N4F6", "space_group": "P-1", "property": "spin–orbit splittings at the band edges", "method": {"name": "r²SCAN with spin–orbit coupling", "program": "dft", "known_error": "In our tests on 11 semiconductors with no atom heavier than tellurium, r²SCAN's split-off energies were typically 5% under the measured ones (in Carrier and Wei, arXiv:cond-mat/0403409), while its gaps are usually too narrow, and its spin splittings have had only one test against measurement (Sakano et al., arXiv:1205.3005)."}, "notes": ["The bands, and so the gap, were made self-consistent with spin–orbit coupling, with no atom moved.", "The crystal has an inversion, which with time reversal keeps every level twofold, so no band's spins are split.", "Coordinates of k are in the reciprocal axes of the conventional cell.", "The remaining notes are on the crystal's structure and ground state.", "In a crystal of molecules, the gap in r²SCAN+rVV10 was typically 35 to 45% narrower than by G₀W₀ in our tests."], "structure": {"cell": {"a": 4.58, "b": 8.364, "c": 8.471, "alpha": 105.83, "beta": 103.53, "gamma": 99.4}, "sites": [["C", "2i", 0.0067, 0.2089, 0.4612], ["C", "2i", 0.0465, 0.0425, 0.4462], ["C", "2i", 0.1358, 0.7121, 0.4146], ["C", "2i", 0.1848, 0.9643, 0.3231], ["C", "2i", 0.2301, 0.7963, 0.3115], ["C", "2i", 0.2243, 0.2032, 0.2463], ["C", "2i", 0.3252, 0.3037, 0.1351], ["H", "2i", 0.1627, 0.5835, 0.4047], ["H", "2i", 0.3387, 0.7381, 0.2174], ["N", "2i", 0.1013, 0.2902, 0.3592], ["N", "2i", 0.2737, 0.0473, 0.2204], ["F", "2i", 0.0922, 0.3628, 0.0609], ["F", "2i", 0.4224, 0.2114, 0.012], ["F", "2i", 0.4428, 0.5573, 0.7678]], "relaxed_in": "r²SCAN+rVV10", "starting_structure": "a measured one from the Crystallography Open Database"}, "values": {"r²SCAN_gap_without_the_coupling_eV": 2.29, "r²SCAN_gap_with_the_coupling_eV": 2.29, "valence_top_at": "zone-boundary point k = (0, 0.5, −0.5)", "conduction_bottom_at": "near k = (−0.52, 0.46, 0.48)", "valence_spin_splitting_meV": 0, "valence_spin_splitting_coefficient_α_eV_Å": 0, "conduction_spin_splitting_meV": 0, "conduction_spin_splitting_coefficient_α_eV_Å": 0}, "ground_state": {"method": "r²SCAN+rVV10", "program": "dft", "energy_above_hull_meV_per_atom": 226, "magnetic_order": "none"}, "notes_on_the_results": {"notes": ["Without the coupling, neither edge is a threefold level that lies clear of the other bands, so no split-off energy is given."]}, "run_times": {"this_property": ["r²SCAN single point (28 atoms, 36 k-points): 14 s on 4 vCPUs (AMD EPYC).", "r²SCAN single point (28 atoms, 160 k-points): 14 s on 16 vCPUs (AMD EPYC).", "r²SCAN single point with band energies, 2 runs (28 atoms, 36 k-points): 8 s (bands at 68 k-points) and 9 s (bands at 130 k-points) on 16 vCPUs (AMD EPYC).", "r²SCAN+SOC single point with band energies (28 atoms, 36 k-points, with a search for the band edges over many further k-points): 16 s on 16 vCPUs (AMD EPYC).", "Together these used 13 vCPU-minutes."]}}